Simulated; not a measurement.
{"series": "recombinative desorption, as the crystal changes (reaction: C₂H₅* + H* → C₂H₆(g); face: (10-10); cover of the other sites: none; site: two bonded surface atoms)", "what_changes": "the crystal", "about": "These values are gathered from the members' own records, and the series may have further members that aren't given here. A pair of members is compared in the methods that have both. The methods disagree on it if two put it in opposite orders, each by more than any stated margin, and it's otherwise too close to tell if one is within that margin. Signs are counted likewise. A percentage is null where the mean size is within the margin. Agreement between methods doesn't show that they're right.", "quantities": [{"quantity": "the barrier from the lowest earlier minimum on the surface to the saddle, in eV", "methods_and_checks": ["Plane-wave PAW DFT on slabs in the DFT code, with no zero-point terms. A learned potential proposed the structures, r²SCAN+rVV10 converged them, and any other method is a single point on those. This sort of step missed our check against measurements. Against 6 measured barriers to the desorption of H₂ from Si, Ge and diamond, and of HCl and HBr from Ge, with zero-point terms added and the lowest of our mechanisms for each, r²SCAN+rVV10 was off by 0.33 eV on average (15% of their mean size), and too high in 4. On the same structures the error was 0.34 eV (15%) in HSE06-D3(BJ), 0.43 eV (19%) in rev-vdW-DF2, 0.49 eV (21%) in RPBE. Of 8 differences over 0.3 eV between those cases, r²SCAN+rVV10 had the right sign in 8, and was off by 0.63 eV (39%) on average. Most of the references rest on desorption peaks with an assumed prefactor, and are uncertain by about 15%. The largest misses, on diamond, are each for one mechanism. RPBE has no dispersion term, so can put a state that dispersion binds, as it does a large adsorbed molecule, far too high. The methods' agreement is therefore also counted without it."], "members": [{"member": "AlN, at two bonded surface atoms (Al–C₂H₅ and N–H)", "r²SCAN+rVV10": 1.85, "HSE06-D3(BJ)": 1.93, "rev-vdW-DF2": 1.79, "RPBE": 1.78, "ωB97M-V": 2.07}, {"member": "GaN, at two bonded surface atoms (Ga–C₂H₅ and N–H)", "r²SCAN+rVV10": 2.39, "HSE06-D3(BJ)": 2.45, "rev-vdW-DF2": 2.33, "RPBE": 2.34, "ωB97M-V": 2.61}, {"member": "InN, at two bonded surface atoms (In–C₂H₅ and N–H)", "r²SCAN+rVV10": 2.38, "HSE06-D3(BJ)": 2.46, "rev-vdW-DF2": 2.31, "RPBE": 2.32}], "agreement": {"margin": 0.03, "all methods but RPBE": {"on_each_member's_sign": {"agree": 3, "disagree": 0}, "on_each_pair's_order": {"agree": 2, "disagree": 0, "too_close_to_tell": 1}}, "all methods": {"on_each_member's_sign": {"agree": 3, "disagree": 0}, "on_each_pair's_order": {"agree": 2, "disagree": 0, "too_close_to_tell": 1}}, "HSE06-D3(BJ) against r²SCAN+rVV10": {"on_each_member's_sign": {"agree": 3, "disagree": 0}, "on_each_pair's_order": {"agree": 2, "disagree": 0, "too_close_to_tell": 1}, "mean_difference": 0.0733, "mean_absolute_difference_as_percent_of_the_mean_size": 3.3, "mean_absolute_difference_in_changes_between_members_as_percent_of_their_mean_size": 3.7}, "rev-vdW-DF2 against r²SCAN+rVV10": {"on_each_member's_sign": {"agree": 3, "disagree": 0}, "on_each_pair's_order": {"agree": 2, "disagree": 0, "too_close_to_tell": 1}, "mean_difference": -0.0633, "mean_absolute_difference_as_percent_of_the_mean_size": 2.9, "mean_absolute_difference_in_changes_between_members_as_percent_of_their_mean_size": 1.9}, "ωB97M-V against r²SCAN+rVV10": {"on_each_member's_sign": {"agree": 2, "disagree": 0}, "on_each_pair's_order": {"agree": 1, "disagree": 0}, "mean_difference": 0.22, "mean_absolute_difference_as_percent_of_the_mean_size": 10.4, "mean_absolute_difference_in_changes_between_members_as_percent_of_their_mean_size": 0.0}, "RPBE against r²SCAN+rVV10": {"on_each_member's_sign": {"agree": 3, "disagree": 0}, "on_each_pair's_order": {"agree": 2, "disagree": 0, "too_close_to_tell": 1}, "mean_difference": -0.06, "mean_absolute_difference_as_percent_of_the_mean_size": 2.7, "mean_absolute_difference_in_changes_between_members_as_percent_of_their_mean_size": 3.7}}}, {"quantity": "the largest rise on the whole way from the reactants to the products, any desorption included, in eV", "methods_and_checks": ["Plane-wave PAW DFT on slabs in the DFT code, with no zero-point terms. A learned potential proposed the structures, r²SCAN+rVV10 converged them, and any other method is a single point on those. This sort of step missed our check against measurements. Against 6 measured barriers to the desorption of H₂ from Si, Ge and diamond, and of HCl and HBr from Ge, with zero-point terms added and the lowest of our mechanisms for each, r²SCAN+rVV10 was off by 0.33 eV on average (15% of their mean size), and too high in 4. On the same structures the error was 0.34 eV (15%) in HSE06-D3(BJ), 0.43 eV (19%) in rev-vdW-DF2, 0.49 eV (21%) in RPBE. Of 8 differences over 0.3 eV between those cases, r²SCAN+rVV10 had the right sign in 8, and was off by 0.63 eV (39%) on average. Most of the references rest on desorption peaks with an assumed prefactor, and are uncertain by about 15%. The largest misses, on diamond, are each for one mechanism. RPBE has no dispersion term, so can put a state that dispersion binds, as it does a large adsorbed molecule, far too high. The methods' agreement is therefore also counted without it."], "members": [{"member": "AlN, at two bonded surface atoms (Al–C₂H₅ and N–H)", "r²SCAN+rVV10": 1.85, "HSE06-D3(BJ)": 1.93, "rev-vdW-DF2": 1.79, "RPBE": 1.78, "ωB97M-V": 2.07}, {"member": "GaN, at two bonded surface atoms (Ga–C₂H₅ and N–H)", "r²SCAN+rVV10": 2.39, "HSE06-D3(BJ)": 2.45, "rev-vdW-DF2": 2.33, "RPBE": 2.34, "ωB97M-V": 2.61}, {"member": "InN, at two bonded surface atoms (In–C₂H₅ and N–H)", "r²SCAN+rVV10": 2.38, "HSE06-D3(BJ)": 2.46, "rev-vdW-DF2": 2.31, "RPBE": 2.32}], "agreement": {"margin": 0.03, "all methods but RPBE": {"on_each_member's_sign": {"agree": 3, "disagree": 0}, "on_each_pair's_order": {"agree": 2, "disagree": 0, "too_close_to_tell": 1}}, "all methods": {"on_each_member's_sign": {"agree": 3, "disagree": 0}, "on_each_pair's_order": {"agree": 2, "disagree": 0, "too_close_to_tell": 1}}, "HSE06-D3(BJ) against r²SCAN+rVV10": {"on_each_member's_sign": {"agree": 3, "disagree": 0}, "on_each_pair's_order": {"agree": 2, "disagree": 0, "too_close_to_tell": 1}, "mean_difference": 0.0733, "mean_absolute_difference_as_percent_of_the_mean_size": 3.3, "mean_absolute_difference_in_changes_between_members_as_percent_of_their_mean_size": 3.7}, "rev-vdW-DF2 against r²SCAN+rVV10": {"on_each_member's_sign": {"agree": 3, "disagree": 0}, "on_each_pair's_order": {"agree": 2, "disagree": 0, "too_close_to_tell": 1}, "mean_difference": -0.0633, "mean_absolute_difference_as_percent_of_the_mean_size": 2.9, "mean_absolute_difference_in_changes_between_members_as_percent_of_their_mean_size": 1.9}, "ωB97M-V against r²SCAN+rVV10": {"on_each_member's_sign": {"agree": 2, "disagree": 0}, "on_each_pair's_order": {"agree": 1, "disagree": 0}, "mean_difference": 0.22, "mean_absolute_difference_as_percent_of_the_mean_size": 10.4, "mean_absolute_difference_in_changes_between_members_as_percent_of_their_mean_size": 0.0}, "RPBE against r²SCAN+rVV10": {"on_each_member's_sign": {"agree": 3, "disagree": 0}, "on_each_pair's_order": {"agree": 2, "disagree": 0, "too_close_to_tell": 1}, "mean_difference": -0.06, "mean_absolute_difference_as_percent_of_the_mean_size": 2.7, "mean_absolute_difference_in_changes_between_members_as_percent_of_their_mean_size": 3.7}}}, {"quantity": "the reaction energy, in eV", "methods_and_checks": ["Plane-wave PAW DFT on slabs in the DFT code, with no zero-point terms. A learned potential proposed the structures, r²SCAN+rVV10 converged them, and any other method is a single point on those. This sort of step missed our check against measurements. Against 6 measured barriers to the desorption of H₂ from Si, Ge and diamond, and of HCl and HBr from Ge, with zero-point terms added and the lowest of our mechanisms for each, r²SCAN+rVV10 was off by 0.33 eV on average (15% of their mean size), and too high in 4. On the same structures the error was 0.34 eV (15%) in HSE06-D3(BJ), 0.43 eV (19%) in rev-vdW-DF2, 0.49 eV (21%) in RPBE. Of 8 differences over 0.3 eV between those cases, r²SCAN+rVV10 had the right sign in 8, and was off by 0.63 eV (39%) on average. Most of the references rest on desorption peaks with an assumed prefactor, and are uncertain by about 15%. The largest misses, on diamond, are each for one mechanism. RPBE has no dispersion term, so can put a state that dispersion binds, as it does a large adsorbed molecule, far too high. The methods' agreement is therefore also counted without it."], "members": [{"member": "AlN, at two bonded surface atoms (Al–C₂H₅ and N–H)", "r²SCAN+rVV10": 1.61, "HSE06-D3(BJ)": 1.75, "rev-vdW-DF2": 1.45, "RPBE": 0.84, "ωB97M-V": 1.68}, {"member": "GaN, at two bonded surface atoms (Ga–C₂H₅ and N–H)", "r²SCAN+rVV10": 1.75, "HSE06-D3(BJ)": 1.84, "rev-vdW-DF2": 1.57, "RPBE": 0.96, "ωB97M-V": 1.85}, {"member": "InN, at two bonded surface atoms (In–C₂H₅ and N–H)", "r²SCAN+rVV10": 1.69, "HSE06-D3(BJ)": 1.81, "rev-vdW-DF2": 1.48, "RPBE": 0.96}], "agreement": {"margin": 0.03, "all methods but RPBE": {"on_each_member's_sign": {"agree": 3, "disagree": 0}, "on_each_pair's_order": {"agree": 1, "disagree": 0, "too_close_to_tell": 2}}, "all methods": {"on_each_member's_sign": {"agree": 3, "disagree": 0}, "on_each_pair's_order": {"agree": 1, "disagree": 0, "too_close_to_tell": 2}}, "HSE06-D3(BJ) against r²SCAN+rVV10": {"on_each_member's_sign": {"agree": 3, "disagree": 0}, "on_each_pair's_order": {"agree": 2, "disagree": 0, "too_close_to_tell": 1}, "mean_difference": 0.117, "mean_absolute_difference_as_percent_of_the_mean_size": 6.9, "mean_absolute_difference_in_changes_between_members_as_percent_of_their_mean_size": 35.7}, "rev-vdW-DF2 against r²SCAN+rVV10": {"on_each_member's_sign": {"agree": 3, "disagree": 0}, "on_each_pair's_order": {"agree": 2, "disagree": 0, "too_close_to_tell": 1}, "mean_difference": -0.183, "mean_absolute_difference_as_percent_of_the_mean_size": 10.9, "mean_absolute_difference_in_changes_between_members_as_percent_of_their_mean_size": 35.7}, "ωB97M-V against r²SCAN+rVV10": {"on_each_member's_sign": {"agree": 2, "disagree": 0}, "on_each_pair's_order": {"agree": 1, "disagree": 0}, "mean_difference": 0.085, "mean_absolute_difference_as_percent_of_the_mean_size": 5.1, "mean_absolute_difference_in_changes_between_members_as_percent_of_their_mean_size": 21.4}, "RPBE against r²SCAN+rVV10": {"on_each_member's_sign": {"agree": 3, "disagree": 0}, "on_each_pair's_order": {"agree": 2, "disagree": 0, "too_close_to_tell": 1}, "mean_difference": -0.763, "mean_absolute_difference_as_percent_of_the_mean_size": 45.3, "mean_absolute_difference_in_changes_between_members_as_percent_of_their_mean_size": 42.9}}}]}